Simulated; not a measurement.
{"step": "CCHCHC(O)CHC* + O* → CCHC(O)CHCC* + OH*", "face": "Mo(110)", "about": "Part of a network of reactions for the thermal atomic layer deposition of Mo on itself. The slab was cut from the crystal at rev-vdW-DF2's lattice (a = 3.149 Å), and is 6.7 Å thick, with its lowest 50% of atoms held. In rev-vdW-DF2's tests of this slab with Cl, CO and an adatom, a finer k-mesh than the energies' moved an energy of adsorption by up to 0.03 eV (1.5%), a wider cell (where the site was the same) by 0.02 eV (0.8%), and more held layers by 0.02 eV (0.9%), where the percentages are of those energies' mean size. ", "method": "Plane-wave PAW DFT in our DFT code. rev-vdW-DF2 made the structures and vibrations, from starts that learned potentials proposed, and r²SCAN+rVV10, optB88-vdW and RPBE are single points on those structures. optB88-vdW is close kin to rev-vdW-DF2, so their agreement shows little, and RPBE has no dispersion, so it binds large fragments too weakly. A star marks what is adsorbed. Each fragment is alone in its cell on a clean face, where a film that grows is crowded and rough. Energies are electronic, with no zero-point energy unless they say so. The slab is Mo64, with its lowest 32 atoms held, in a cell of 1.12 nm² by 22.5 Å, with a dipole correction. Its k-mesh is 2×2 shifted for structures and 3×3 for energies, which are extrapolated from a Gaussian smearing of 0.2 eV. Each energy had a search for lower electronic states. rev-vdW-DF2's also tested for a magnet, and the other methods have spin only where it found one. Wavenumbers are with the slab held still, so by the reduced mass the stretch of a bond to one of its atoms is too low, by up to about half where that atom is much the lighter. Reactants and products are each at their lowest found, and apart, from runs that aren't among those timed here. Atoms count as bonded within 1.22 times the sum of their covalent radii plus 0.1 Å, and hollows of different stacking aren't told apart.", "search": "The learned potential PET-MAD began 18 scans and 40 guesses with the bonds half made, and refined the lowest, which it also tried at 24 other places. Another learned potential climbed from 32 copies of the lowest tops. DFT tried 2 of the lowest paths, and a lower one may exist. Moves between sites and conformers are taken to be faster than the step. One calculator jumped between all these structures, which is the likely cause of any warning on its trajectory's energy.", "known_errors": ["Against 15 barriers of small molecules on Ru, Rh, Ir and NiAl, derived from measurements (three are those of functionals that match molecular beams, one of them RPBE), the mean absolute error was 0.41 eV (46% of the mean size) in rev-vdW-DF2, 0.50 (55%) in r²SCAN+rVV10, 0.35 (39%) in optB88-vdW and 0.16 (18%) in RPBE. On average rev-vdW-DF2 put the 7 from the gas 0.56 eV (77%) too low, the 5 splittings on the surface 0.29 eV (31%) too low and the 3 recombinations 0.28 eV (22%) too high. In rev-vdW-DF2, 29 differences between them of over 0.2 eV (0.87 on average) were 58% off, and 86% had the right sign. So rev-vdW-DF2 missed our pass mark (0.2 eV and 25%, with differences under 50% off and 85% right in sign). RPBE met it. Trends between faces are barely tested. No measured case had a halogen, a precursor or a large ligand, or was on Mo or a silicide.", "A random 162 steps were searched again on PET-MAD alone, about three times as hard and from another seed. In rev-vdW-DF2 its top was over 0.1 eV lower (about 14% of a typical barrier) in 24, and that much higher in 11. Only 10 of the lower ones were converged saddles that lead to the products, and those were at most 0.5 eV lower.", "As a test of the program alone, VASP made r²SCAN+rVV10 single points on the same structures for 1099 steps of smaller fragments without spin. Its barriers differed from our DFT code's by a mean 0.004 eV (0.6% of their mean size), and by at most 0.03."], "outcome": "The top is a saddle that was converged on DFT's forces, with a negative curvature along its mode. DFT relaxations from its two sides gave the structures before and after it. Those could stop at 0.05 eV/Å, so either may be a shelf and no true minimum.", "top_above_the_reactants_eV": {"rev-vdW-DF2": 1.97, "r²SCAN+rVV10": 2.06, "optB88-vdW": 2.05, "RPBE": 2.08, "range": "0.11 eV, 5% of their mean size (0.09 eV without RPBE)"}, "reaction_energy_eV": {"rev-vdW-DF2": 1.04, "r²SCAN+rVV10": 1.02, "optB88-vdW": 1.11, "RPBE": 1.07, "range": "0.09 eV, 8% of their mean size (0.09 eV without RPBE)", "signs": "agree"}, "rates": {"about": "By transition-state theory, at kT/h over the highest in free energy of the top and the two sides, with no tunnelling, diffusion or count of equivalent paths. Where two fragments meet, a constant is per site, and is to be multiplied by both coverages. The adsorbate's atoms vibrate harmonically on a rigid slab, with imaginary modes and those under 50 cm⁻¹ raised to that, which understates the entropy of what is loosely bound.", "°C": [200, 300, 400], "forward": {"rev-vdW-DF2_zero_point_change_to_the_top_eV": -0.16, "rev-vdW-DF2_prefactor_over_the_top_at_300_°C_per_s": "1.0e+13", "log10_rate_constant_per_s": {"rev-vdW-DF2": [-6.3, -2.9, -0.5], "r²SCAN+rVV10": [-7.3, -3.7, -1.2], "optB88-vdW": [-7.2, -3.6, -1.1], "RPBE": [-7.5, -3.8, -1.3], "range": [1.2, 0.9, 0.8], "range_without_RPBE": [1.0, 0.8, 0.7]}}, "backward": {"rev-vdW-DF2_zero_point_change_to_the_top_eV": -0.13, "rev-vdW-DF2_prefactor_over_the_top_at_300_°C_per_s": "5.7e+12", "log10_rate_constant_per_s": {"rev-vdW-DF2": [4.2, 5.7, 6.8], "r²SCAN+rVV10": [3.0, 4.7, 5.9], "optB88-vdW": [4.1, 5.6, 6.7], "RPBE": [3.4, 5.1, 6.2], "range": [1.2, 1.0, 0.9], "range_without_RPBE": [1.2, 1.0, 0.9]}}}, "in_rev-vdW-DF2": {"apart": {"CCHCHC(O)CHC*": "C to 3 Mo (×2); C to 1 Mo (×3); O to 2 Mo; C to 2 Mo", "O*": "O to 3 Mo", "CCHC(O)CHCC*": "C to 3 Mo (×3); C to 1 Mo (×3); O to 2 Mo", "OH*": "O to 3 Mo"}, "along_the_path": {"before": {"eV_against_the_top_on_the_structures_mesh": -1.65, "parting_C2–H3_Å": 1.1, "forming_H3–O11_Å": 2.51, "bonded": "C to 3 Mo (×2); C to 1 Mo (×4); O to 2 Mo; O to 3 Mo"}, "top": {"eV_against_the_top_on_the_structures_mesh": 0.0, "parting_C2–H3_Å": 1.61, "forming_H3–O11_Å": 1.19, "bonded": "C to 3 Mo (×2); C to 2 Mo; H to 1 Mo; C to 1 Mo (×3); O to 2 Mo; O to 3 Mo"}, "after": {"eV_against_the_top_on_the_structures_mesh": -0.72, "parting_C2–H3_Å": 3.51, "forming_H3–O11_Å": 0.98, "bonded": "C to 3 Mo (×3); C to 1 Mo (×3); O to 2 Mo (×2)"}}, "at_the_top": {"bonds_to_the_slab_Å": {"C1–Mo(s)": [2.12, 2.14, 2.15], "C2–Mo(s)": [2.21, 2.47], "H3–Mo(s)": [2.08], "C4–Mo(s)": [2.28], "C6–Mo(s)": [2.5], "O7–Mo(s)": [2.1, 2.15], "C8–Mo(s)": [2.32], "C10–Mo(s)": [2.07, 2.17, 2.21], "O11–Mo(s)": [2.06, 2.16, 2.3]}, "own_bonds_Å": {"C1–C2": 1.41, "C2–C4": 1.46, "C4–C6": 1.43, "C6–O7": 1.37, "C6–C8": 1.47, "C8–C10": 1.44, "H3–O11": 1.19}, "bader_charge_e": -3.53, "bader_charges_e": {"C1": -0.77, "C2": -0.42, "C4": -0.14, "C6": 0.43, "O7": -1.1, "C8": -0.13, "C10": -0.83, "O11": -1.12}, "work_function_eV": {"clean": 4.84, "with_it": 4.69}, "d_band_centre_of_the_bonded_atoms_when_clean_eV": -0.21, "largest_move_of_a_slab_atom_Å": 0.2, "wavenumbers_cm-1": "1411i 179 214 257 296 308 328 356 364 385 407 436 460 479 500 531 559 615 706 740 758 854 940 1107 1118 1128 1183 1241 1283 1345 1403 3029 3076", "structure_Å": "C1 0.00 0.00 1.32; C2 0.57 -1.18 1.85; H3 -0.31 -2.53 1.93; C4 1.93 -1.45 2.30; H5 2.14 -2.39 2.81; C6 3.03 -0.55 2.10; O7 2.73 0.71 1.65; C8 4.47 -0.80 2.23; H9 4.82 -1.49 3.01; C10 5.33 0.03 1.44; O11 -0.81 -3.49 1.45; Mo(s) -0.68 -1.64 0.09; Mo(s) -1.45 0.95 0.10; Mo(s) 1.32 1.16 0.10; Mo(s) 2.18 -1.71 0.05; Mo(s) 4.03 1.16 0.06; Mo(s) 4.88 -1.60 0.09; Mo(s) 6.69 0.93 0.15; Mo(s) -2.40 -4.06 0.10; Mo(s) 0.43 -4.30 0.02"}}, "run_times": ["a search for a fragment's poses with the learned potential PET-MAD (74 atoms): 752 s on 16 vCPUs (Intel Xeon).", "a search for a step's saddles with the learned potential PET-MAD (75 atoms): 1,502 s on 16 vCPUs (AMD EPYC).", "rev-vdW-DF2 search for a saddle and its ends in our DFT code, with the learned potential PET-MAD choosing the steps (75 atoms): 539 s on 16 vCPUs (AMD EPYC).", "rev-vdW-DF2 relaxation of a slab in our DFT code (64 atoms): 29 s on 16 vCPUs (AMD EPYC).", "rev-vdW-DF2 single point on a slab in our DFT code, with a search for lower electronic states, 3 runs (64 to 75 atoms): 19 to 403 s each on 16 vCPUs (AMD EPYC).", "r²SCAN+rVV10 single point on a slab in our DFT code, with a search for lower electronic states, 2 runs (64 to 75 atoms): 123 to 134 s each on 16 vCPUs (AMD EPYC).", "optB88-vdW single point on a slab in our DFT code, with a search for lower electronic states, 2 runs (64 to 75 atoms): 37 to 59 s each on 16 vCPUs (AMD EPYC, Intel Xeon).", "RPBE single point on a slab in our DFT code, with a search for lower electronic states, 2 runs (64 to 75 atoms): 32 to 99 s each on 16 vCPUs (AMD EPYC, Intel Xeon).", "searches for saddles and their ends with a learned potential, and not DFT (75 atoms): 11 s on one shared H100.", "rev-vdW-DF2 force constants of an adsorbate by finite differences in our DFT code, 2 runs (75 atoms): 418 to 923 s each on 16 vCPUs (AMD EPYC, Intel Xeon)."]}